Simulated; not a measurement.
{"formula": "Sr2ScZn3Sn4", "space_group": "P-4m2", "property": "Bader charges", "method": {"name": "r²SCAN, with Bader's analysis of the density", "program": "our DFT code", "known_error": "In our tests on over 100 crystals, our DFT code's and VASP's mean charges of an element differed by 0.01 e in the median, and by about 0.3 e at most, in perchlorates, where our DFT code's match a calculation with all the electrons."}, "notes": ["Sites are numbered by element in the order of the structure's list, and are given only where an element's atoms differ by 0.05 e or more.", "A Bader charge is not an oxidation state: in a salt it's usually smaller, and in an alloy it also counts how the atoms share the space.", "Our own script averages the atoms' charges, and gives any maximum of the density on a bond between two like atoms of a non-metal or metalloid to those atoms.", "Electrons between the atoms, as in an electride, count as an atom's unless the density has a maximum there.", "The values leave out spin–orbit coupling."], "values": {"mean_charges_e": {"Sr": 1.4, "Sc": 1.42, "Zn": -0.18, "Sn": -0.92}, "charges_of_unlike_sites_e": {"Sn1": -0.47, "Sn2": -0.48, "Sn3": -1.37}, "mean_basin_volumes_Å3": {"Sr": 21.1, "Sc": 14.0, "Zn": 20.6, "Sn": 34.4}}, "structure": {"cell": {"a": 4.687, "c": 11.634}, "sites": [["Sr", "2g", 0, 0.5, 0.2651], ["Sc", "1a", 0, 0, 0], ["Zn", "1b", 0.5, 0.5, 0], ["Zn", "2g", 0, 0.5, 0.6292], ["Sn", "1c", 0.5, 0.5, 0.5], ["Sn", "1d", 0, 0, 0.5], ["Sn", "2g", 0, 0.5, 0.8578]], "relaxed_in": "r²SCAN", "starting_structure": "a calculated one from the Alexandria database"}, "ground_state": {"method": "r²SCAN", "program": "our DFT code", "energy_above_hull_meV_per_atom": 50, "magnetic_order": "none"}, "run_times": {"this_property": ["Our DFT code, r²SCAN single point with Bader charges (10 atoms, 384 k-points): 36 s on 4 vCPUs (AMD EPYC)."]}}